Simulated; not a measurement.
{"formula": "SrIn5Ga", "space_group": "P4/mmm", "property": "relaxed structure and formation energy", "method": {"name": "r²SCAN", "program": "dft", "known_error": "On alloys and other crystals with few anions or none in our tests, it missed measured formation enthalpies by 0.05 eV per atom and volumes by 1.5% on average. Its competing phases and elements may have used any of our builds. Put on one zero, their energies agreed within 0.13 meV per atom in nine of ten, but about one magnetic run in fifty ended in another state."}, "notes": ["A learned potential took the relaxation's first steps, and DFT finished it. No distortion of lower symmetry was looked for, except any that an order of spins or orbitals brings, so the crystal may be unstable against one.", "The hull is built from a list of measured and predicted phases of these elements, in the same method. Most of those were relaxed by a learned potential and then loosely by DFT, which in a few left the potential's cell as it was.", "The states at the Fermi level are averaged over about 0.1 eV.", "A label such as In1 counts that element's sites, in the structure's order.", "The formation energy is relative to fcc Sr (ferromagnetic in r²SCAN, unlike the real metal; the moments lower that metal by about 8 meV per Sr atom), tetragonal In and α-Ga.", "Our list of phases has no other structure of this formula, so none was compared."], "structure": {"cell": {"a": 4.952, "c": 7.719}, "sites": [["Sr", "1a", 0, 0, 0], ["In", "1c", 0.5, 0.5, 0], ["In", "4i", 0, 0.5, 0.2972], ["Ga", "1b", 0, 0, 0.5]], "relaxed_in": "r²SCAN", "before_relaxation": {"source": "a calculated one from the Alexandria database", "space_group": "P4/mmm", "cell": {"a": 5.006, "c": 7.764}, "sites": [["Sr", "1a", 0, 0, 0], ["In", "1c", 0.5, 0.5, 0], ["In", "4i", 0, 0.5, 0.2954], ["Ga", "1b", 0, 0, 0.5]]}}, "values": {"formation_energy_eV_per_atom": -0.218, "energy_above_hull_meV_per_atom": 90, "cohesive_energy_eV_per_atom": 2.59, "band_gap_eV": 0.0, "states_at_fermi_level_per_eV_per_atom": 0.37, "unenhanced_sommerfeld_coefficient_mJ_per_K2_per_mol_of_atoms": 0.88, "density_g_per_cm3": 6.42, "volume_Å3_per_atom": 27.04, "magnetic_order": "none", "dimensions_of_bonding": 3, "is_polar": false, "nearest_neighbours_Å": {"In–Ga": 2.93, "In–In": 3.13, "Sr–In": 3.38}, "neighbours": {"Sr": "12 In (8 at 3.38 and 4 at 3.50 Å)", "In1": "8 In at 3.38 Å and 4 Sr at 3.50 Å [cuboctahedron]", "In2": "2 Ga at 2.93 Å, 7 In (1 at 3.13, 2 at 3.38 and 4 at 3.50 Å) and 2 Sr at 3.38 Å", "Ga": "8 In at 2.93 Å [cube]"}, "shortest_distances_of_other_pairs_Å": {"Sr–Ga": 3.86}, "lowest_mixture_of_other_formulas": [{"formula": "SrIn6", "space_group": "P4/nbm", "share_of_atoms": 0.75, "formation_energy_eV_per_atom": -0.297, "structure_is_from": "Alexandria"}, {"formula": "SrGa4", "space_group": "I4/mmm", "share_of_atoms": 0.179, "formation_energy_eV_per_atom": -0.479, "structure_is_from": "the Materials Project"}, {"formula": "In", "share_of_atoms": 0.071}], "energy_above_that_mixture_meV_per_atom": 90}, "notes_on_the_results": {"notes": ["No moments survive from a start with parallel spins."]}, "run_times": {"relaxation_and_ground_state": ["The learned potential PET-MAD, first guess at the structure, which DFT may not use (7 atoms): 15 s on 4 vCPUs (AMD EPYC).", "r²SCAN single point, 4 runs (7 atoms): from 10 s (245 k-points, light settings) to 20 s (245 k-points, spin-polarised, light settings) on 4 vCPUs (Intel Xeon), summing to 56 s.", "r²SCAN relaxation (7 atoms, 192 k-points, 6 steps): 22 s on 4 vCPUs (Intel Xeon).", "r²SCAN single point with band energies (7 atoms, 256 k-points, bands at 144 k-points): 20 s on 4 vCPUs (Intel Xeon).", "Together these used 7.5 vCPU-minutes."]}}